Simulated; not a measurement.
{"material": "amorphous SiO₂/largely crystalline HfO₂ with an oxide layer of 75% Na and 25% Sn", "family": "dipole layers between amorphous silica and largely crystalline hafnia", "design": {"dopant": "Sn", "codopant": "Na", "share": 75}, "added_cations_1e14_per_cm2": {"Na": 5.44, "Sn": 1.81}, "method": "Learned potentials made this structure. NEP89 quenched the two films, and PET-MAD relaxed them, and then, with every mass set to 25 u, melted the middle of the stack at 5000 K, held it at 3200 K for 4.5 ps, cooled it to 1400 K in 9 ps and then to 100 K, and relaxed it. r²SCAN at 500 eV (PAW, Γ point, dipole correction) then relaxed it for up to 12 steps, towards 0.12 eV/Å. Atoms tagged 0 stayed where the potentials put them, and those tagged 2 moved as one body. The undoped stacks' and crystalline oxides' values were calculated beforehand in the DFT code, with the same PAW files. A threshold shift is the vacuum step of a blank, which is the same stack with a layer of HfO₂, less this stack's.", "check_against_measurements": "This method missed its check: for six elements, differences between mean shifts were 0.32 V off, where 0.25 was allowed and predicting no change gives 0.44. That supports a large change's direction, and not its size. The other quantities are unchecked. No measured shift was compared for Na. No measured shift was compared for Sn.", "limits": "There is no silicon channel, gate metal or fixed charge, and the layer was put at the interface by hand. The potentials have no explicit long-range electrostatics. PET-MAD's energies favour large dipoles more than r²SCAN's do, so it probably exaggerates differences between layers. The slab's free faces can set its gap. The melt's height is fixed by an assumed volume for each oxide, which the added thickness mostly repeats.", "note": "This is one small glass. Its step scatters from glass to glass by 0.6 to 1.2 V, depending on the layer, so only the mean of many is a prediction. A state's shares are as the DFT code divides it among the atoms, and another division would give other shares.", "zero_of_the_shifts": "The blank only adds HfO₂ to HfO₂, which should shift nothing, yet its vacuum step lies 0.26 ± 0.05 V from that of the stack with no layer, for an unknown cause. So the zero of these shifts is unsure by about that much, and those from the blank were mostly more negative than the measured ones.", "threshold_shift_of_all_cells_V": {"mean": -1.238, "standard_error": 0.077, "cells": 121, "mean_from_the_stack_with_no_layer": -0.966}, "r2SCAN": {"vacuum_step_hafnia_less_silica_eV": 0.496, "slab_gap_eV": 3.26, "highest_filled_state_shares": {"O": 0.92, "Si": 0.0, "Hf": 0.07, "Na": 0.01, "Sn": 0.0}, "lowest_empty_state_shares": {"O": 0.63, "Si": 0.14, "Hf": 0.04, "Na": 0.07, "Sn": 0.13}, "threshold_shift_V": -2.015, "largest_force_left_eV_per_angstrom": 0.778, "dopants": {"Na": {"effective_coordination_number": 4.19, "oxygen_bond_angstrom": 2.377, "share_of_its_oxygens_on_Si": 0.52, "share_of_its_oxygens_on_Hf": 0.43}, "Sn": {"effective_coordination_number": 4.98, "oxygen_bond_angstrom": 2.052, "share_of_its_oxygens_on_Si": 0.22, "share_of_its_oxygens_on_Hf": 0.67}}, "Si_O_Si_bridges": 47, "oxygens_on_one_Si": 3, "O_O_bonds": 0}, "structure_from_the_learned_potentials": {"cell_angstrom": [10.5, 10.5, 29.0], "elements": "O Si O Si O O O Si O O Si Si O O Si Si O Si O Si O O O O O O Si O O Si Si O Si O O O O O O O O O Si O Si Si Si Si O O O O O O O O Si Si O O O O Si Si O O Si O O O O Si O O Hf O Hf O O O O O O O Hf Hf O Hf O O O O O O O O O O O Hf O Hf O O O Hf Hf O Hf O Hf O O O O Hf O O O O O Hf Hf Hf O Hf O Hf O O O O O Hf Hf O Hf Hf Hf O Hf O Hf O Na O O O Na O O Na Sn O O Sn Na Na Na", "tags": "100110101110011100010110001110011100100000011001011110001000101100111110121121111111111222122111222222212111222122212121222111112221211222211122111111111111111", "positions_angstrom": [[5.915, 1.278, 12.464], [8.084, 5.656, 6.835], [2.458, 1.23, 8.031], [1.796, 0.782, 12.29], [4.094, 6.094, 10.145], [4.621, 7.228, 5.74], [2.475, 3.126, 10.068], [8.967, 0.831, 7.419], [6.716, 9.893, 17.708], [5.828, 8.065, 10.687], [2.891, 3.448, 11.596], [7.81, 8.662, 7.036], [7.625, 8.585, 8.669], [8.526, 6.67, 10.928], [3.19, 6.368, 11.471], [6.61, 9.16, 9.784], [8.011, 5.58, 8.463], [2.859, 3.557, 6.002], [8.404, 7.239, 6.508], [8.521, 6.453, 12.584], [5.014, 1.647, 7.477], [9.457, 7.332, 13.451], [7.071, 3.541, 11.644], [6.356, 9.006, 6.404], [0.539, 3.223, 8.199], [4.599, 8.04, 8.203], [5.828, 2.572, 11.464], [9.295, 4.26, 10.299], [6.866, 6.691, 12.847], [5.016, 5.669, 6.154], [3.93, 6.607, 8.629], [7.242, 10.141, 10.911], [1.233, 7.374, 9.464], [2.557, 4.982, 12.005], [9.648, 1.973, 6.47], [4.716, 5.544, 7.732], [1.394, 0.674, 10.638], [10.43, 6.488, 9.187], [6.643, 5.344, 6.07], [5.637, 10.237, 8.993], [2.336, 6.854, 8.387], [2.965, 3.714, 7.613], [6.07, 1.26, 8.624], [8.888, 4.838, 12.809], [5.738, 7.701, 12.311], [10.417, 3.417, 6.68], [4.815, 8.59, 6.674], [9.5, 0.656, 12.374], [9.85, 0.458, 8.713], [9.72, 10.088, 11.157], [8.189, 0.21, 13.254], [2.151, 2.367, 12.532], [1.935, 7.295, 10.959], [3.967, 4.629, 5.407], [7.546, 1.38, 7.977], [0.984, 8.976, 9.279], [6.794, 10.422, 12.441], [3.644, 0.997, 6.889], [3.87, 9.921, 6.459], [9.304, 4.615, 6.45], [4.482, 3.345, 11.811], [1.226, 3.705, 5.698], [9.054, 5.763, 9.704], [8.679, 3.693, 11.693], [8.76, 9.914, 6.631], [3.258, 1.998, 5.642], [0.221, 10.296, 9.893], [5.926, 9.185, 13.029], [5.808, 2.152, 9.914], [9.295, 2.207, 11.93], [0.396, 0.596, 13.208], [2.073, 2.758, 8.565], [10.046, 10.097, 17.564], [3.219, 9.117, 21.771], [8.528, 3.588, 17.784], [8.45, 7.392, 19.678], [1.466, 8.003, 22.057], [4.74, 5.22, 19.62], [4.886, 7.763, 19.962], [5.172, 5.0, 16.495], [1.542, 7.81, 19.908], [8.36, 1.578, 17.661], [4.963, 2.525, 19.933], [3.305, 7.66, 17.76], [3.248, 1.087, 19.405], [3.117, 6.441, 19.469], [8.445, 10.3, 19.606], [10.217, 0.09, 23.16], [8.466, 4.187, 23.586], [4.965, 4.187, 23.593], [0.093, 2.531, 17.6], [8.468, 1.381, 23.535], [1.469, 9.441, 23.584], [10.025, 4.874, 18.373], [6.276, 7.282, 17.938], [2.877, 5.096, 17.738], [10.216, 9.117, 21.77], [8.465, 9.439, 23.586], [4.966, 6.63, 23.536], [3.218, 5.337, 23.162], [10.214, 1.34, 21.575], [3.219, 0.086, 23.162], [1.464, 6.631, 23.529], [8.49, 2.544, 19.872], [1.463, 1.383, 23.532], [9.994, 1.067, 19.129], [10.406, 6.521, 19.473], [1.39, 0.124, 19.199], [6.717, 0.088, 23.162], [3.219, 3.867, 21.771], [8.465, 2.752, 22.06], [1.639, 9.534, 15.837], [6.713, 3.868, 21.772], [3.218, 1.34, 21.58], [4.967, 9.438, 23.589], [1.428, 3.753, 18.459], [6.711, 6.591, 21.58], [2.882, 10.198, 12.58], [6.714, 9.119, 21.77], [1.468, 2.504, 19.975], [10.216, 6.589, 21.576], [8.465, 8.003, 22.06], [6.715, 5.336, 23.164], [1.522, 9.155, 17.689], [3.136, 2.564, 17.994], [8.548, 8.81, 17.966], [8.06, 4.796, 16.191], [4.996, 9.027, 18.325], [1.469, 4.189, 23.586], [3.218, 6.59, 21.578], [4.97, 1.381, 23.538], [5.156, 7.396, 15.39], [8.468, 6.628, 23.53], [4.855, 3.698, 18.178], [6.5, 6.235, 19.585], [10.218, 3.865, 21.77], [4.967, 8.0, 22.061], [1.468, 2.751, 22.058], [10.218, 5.337, 23.159], [10.487, 7.642, 17.836], [6.834, 1.152, 19.234], [2.035, 6.579, 15.067], [4.966, 2.75, 22.062], [6.715, 1.342, 21.578], [6.961, 0.934, 16.032], [8.201, 7.776, 16.266], [3.442, 10.197, 17.838], [7.023, 4.572, 18.716], [0.448, 0.953, 15.832], [5.096, 10.496, 19.688], [6.019, 2.233, 17.613], [0.853, 8.319, 14.039], [3.582, 6.29, 16.136], [1.515, 5.256, 19.875], [4.194, 7.162, 12.486], [6.763, 6.367, 16.153], [10.064, 6.413, 15.677], [3.58, 9.149, 14.524], [3.388, 9.765, 10.297]]}, "structure_after_r2SCAN": {"cell_angstrom": [10.5, 10.5, 29.0], "elements": "O Si O Si O O O Si O O Si Si O O Si Si O Si O Si O O O O O O Si O O Si Si O Si O O O O O O O O O Si O Si Si Si Si O O O O O O O O Si Si O O O O Si Si O O Si O O O O Si O O Hf O Hf O O O O O O O Hf Hf O Hf O O O O O O O O O O O Hf O Hf O O O Hf Hf O Hf O Hf O O O O Hf O O O O O Hf Hf Hf O Hf O Hf O O O O O Hf Hf O Hf Hf Hf O Hf O Hf O Na O O O Na O O Na Sn O O Sn Na Na Na", "tags": "100110101110011100010110001110011100100000011001011110001000101100111110121121111111111222122111222222212111222122212121222111112221211222211122111111111111111", "positions_angstrom": [[6.06, 1.464, 12.442], [8.084, 5.656, 6.835], [2.458, 1.23, 8.031], [1.864, 0.857, 12.146], [4.092, 6.113, 10.137], [4.621, 7.228, 5.74], [2.518, 3.166, 10.038], [8.967, 0.831, 7.419], [6.914, 10.255, 17.04], [5.934, 8.144, 10.888], [2.957, 3.512, 11.553], [7.81, 8.662, 7.036], [7.625, 8.585, 8.669], [8.402, 6.647, 10.839], [3.203, 6.412, 11.475], [6.626, 9.159, 9.847], [8.011, 5.58, 8.463], [2.859, 3.557, 6.002], [8.404, 7.239, 6.508], [8.658, 6.539, 12.478], [5.014, 1.647, 7.477], [9.784, 7.455, 13.055], [7.142, 3.691, 11.554], [6.356, 9.006, 6.404], [0.539, 3.223, 8.199], [4.599, 8.04, 8.203], [5.907, 2.708, 11.402], [9.377, 4.269, 10.232], [7.072, 6.851, 13.032], [5.016, 5.669, 6.154], [3.93, 6.607, 8.629], [7.301, 10.281, 10.834], [1.233, 7.377, 9.465], [2.565, 5.015, 11.969], [9.648, 1.973, 6.47], [4.716, 5.544, 7.732], [1.386, 0.777, 10.527], [10.43, 6.488, 9.187], [6.643, 5.344, 6.07], [5.637, 10.237, 8.993], [2.336, 6.854, 8.387], [2.965, 3.714, 7.613], [6.07, 1.26, 8.624], [9.023, 4.922, 12.724], [5.731, 7.817, 12.711], [10.417, 3.417, 6.68], [4.815, 8.59, 6.674], [9.569, 0.711, 12.302], [9.85, 0.458, 8.713], [9.772, 10.088, 11.136], [8.273, 0.297, 13.199], [2.257, 2.404, 12.482], [1.942, 7.325, 10.946], [3.967, 4.629, 5.407], [7.546, 1.38, 7.977], [0.984, 8.976, 9.279], [6.878, 10.568, 12.367], [3.644, 0.997, 6.889], [3.87, 9.921, 6.459], [9.304, 4.615, 6.45], [4.55, 3.46, 11.746], [1.226, 3.705, 5.698], [9.058, 5.762, 9.678], [8.753, 3.764, 11.641], [8.76, 9.914, 6.631], [3.258, 1.998, 5.642], [0.247, 10.309, 9.866], [5.962, 9.445, 13.031], [5.846, 2.212, 9.876], [9.334, 2.265, 11.88], [0.488, 0.676, 13.073], [2.073, 2.758, 8.565], [10.281, 10.469, 16.985], [3.411, 9.513, 21.075], [8.734, 3.932, 17.128], [8.625, 7.765, 18.959], [1.659, 8.399, 21.36], [4.947, 5.587, 18.945], [5.083, 8.137, 19.275], [5.379, 5.383, 15.758], [1.757, 8.185, 19.175], [8.575, 1.92, 17.007], [5.159, 2.905, 19.232], [3.558, 8.004, 17.018], [3.461, 1.473, 18.733], [3.335, 6.802, 18.784], [8.629, 10.675, 18.96], [10.41, 0.486, 22.463], [8.658, 4.583, 22.889], [5.157, 4.583, 22.897], [0.287, 2.89, 16.964], [8.661, 1.777, 22.838], [1.661, 9.837, 22.887], [10.234, 5.252, 17.661], [6.359, 7.604, 17.185], [3.115, 5.453, 17.064], [10.408, 9.513, 21.074], [8.658, 9.835, 22.889], [5.159, 7.026, 22.84], [3.41, 5.733, 22.465], [10.406, 1.736, 20.879], [3.411, 0.482, 22.466], [1.656, 7.027, 22.832], [8.682, 2.94, 19.182], [1.655, 1.779, 22.836], [10.206, 1.448, 18.517], [10.602, 6.873, 18.792], [1.618, 0.5, 18.599], [6.909, 0.484, 22.466], [3.412, 4.263, 21.074], [8.657, 3.148, 21.363], [1.828, 9.847, 15.286], [6.905, 4.264, 21.076], [3.411, 1.736, 20.883], [5.16, 9.834, 22.893], [1.639, 4.125, 17.771], [6.904, 6.987, 20.884], [2.957, 10.266, 12.36], [6.907, 9.515, 21.073], [1.669, 2.893, 19.282], [10.409, 6.985, 20.879], [8.658, 8.399, 21.363], [6.908, 5.732, 22.467], [1.698, 9.502, 17.136], [3.345, 2.932, 17.301], [8.756, 9.188, 17.311], [8.269, 5.116, 15.532], [5.205, 9.407, 17.674], [1.662, 4.585, 22.889], [3.41, 6.986, 20.882], [5.162, 1.777, 22.842], [5.374, 7.69, 14.501], [8.66, 7.024, 22.833], [5.074, 4.075, 17.501], [6.697, 6.628, 18.879], [10.41, 4.261, 21.074], [5.159, 8.396, 21.364], [1.661, 3.147, 21.362], [10.41, 5.733, 22.462], [10.674, 7.998, 17.166], [7.028, 1.515, 18.573], [2.184, 6.672, 14.426], [5.158, 3.146, 21.366], [6.908, 1.738, 20.882], [7.188, 1.319, 15.38], [8.386, 8.122, 15.659], [3.655, 10.565, 17.161], [7.226, 4.965, 18.019], [0.625, 1.304, 15.336], [5.294, 10.875, 19.031], [6.234, 2.61, 16.933], [1.184, 8.53, 13.543], [3.769, 6.615, 15.452], [1.72, 5.632, 19.173], [4.211, 7.215, 12.418], [7.013, 6.685, 15.45], [10.31, 6.644, 15.223], [3.833, 9.948, 14.418], [3.556, 9.595, 10.316]]}, "run_times": ["melt and quench of 2 cells with the learned potential PET-MAD, 64 runs (159 atoms): 3,221 to 5,228 s each on 4 vCPUs (AMD EPYC, Intel Xeon).", "r²SCAN relaxation, 124 runs (159 atoms): 97 to 925 s each on 16 vCPUs (AMD EPYC, Intel Xeon).", "HSE06 single point, 4 runs (159 atoms): 355 to 766 s each on 16 vCPUs (AMD EPYC, Intel Xeon)."]}